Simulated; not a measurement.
{"formula": "Er2Mo2C3", "space_group": "C2/m", "property": "Seebeck coefficient against doping and temperature", "of": {"carriers": "holes"}, "method": {"name": "Boltzmann equation at a constant relaxation time, on HSE06's bands without spin–orbit coupling, as our own script fitted them to its levels and r²SCAN's", "program": "Our DFT code and BoltzTraP2 26.3.1", "known_error": "In our tests on five undoped semimetals at 300 K, it had the wrong sign in two, and missed the measured coefficients by 8 to 79 μV/K, while it gave another, Fe₂VAl, a false gap of about 1 eV. In later tests with our DFT code on ScAs and WSi₂, whose bands overlap by over 1 eV, it had the right signs, and missed their small coefficients by up to 7 μV/K. Our only test on a doped crystal whose bands overlap by over 0.1 eV in r²SCAN was Cu₃SbSe₄, which is really a semiconductor, and there it missed measured coefficients by up to 370 μV/K. Those tests were with spin–orbit coupling."}, "notes": ["Each mass is that of one parabolic band with as many holes and the same conductivity or Seebeck coefficient. Those are of the holes alone, and count the undoped crystal's own among them.", "The values without an axis are for grains of all orientations side by side. In so low a symmetry the axes are the conductivity's principal ones, which are found anew at each doping and temperature.", "While one sign of carrier conducts, the coefficient depends on how the relaxation time changes with energy, and not on its length. The second set of values has scattering in proportion to the density of states, which in doped crystals missed measurements by more, nearly always falling short, and sometimes had the wrong sign. Among undoped semimetals it had the measured sign in CoSi, NbP, NbAs, TaAs and ScAs, but on r²SCAN's bands not in Fe₂VAl.", "Doping only moves the Fermi level in the static crystal's bands, which is crude at 10²¹ per cm³. Phonon drag and polarons are left out, and whether the crystal can be so doped or so heated isn't calculated.", "The remaining notes are on the crystal's structure and ground state.", "Er is calculated as trivalent, with its 4f electrons held in the core, so their moment and levels are left out. Its PAW file is pslibrary's, regenerated with an added f projector that was set by agreement with VASP."], "caution": "Some of these results are doubtful; see the notes after them.", "structure": {"cell": {"a": 11.602, "b": 3.315, "c": 5.666, "beta": 111.92}, "sites": [["Er", "4i", 0.3894, 0, 0.1738], ["Mo", "4i", 0.1566, 0, 0.3265], ["C", "2a", 0, 0, 0], ["C", "4i", 0.2481, 0, 0.735]], "relaxed_in": "r²SCAN", "starting_structure": "a measured one from the Crystallography Open Database"}, "values": {"seebeck_coefficient_microvolt_per_K": null}, "ground_state": {"method": "r²SCAN", "program": "our DFT code", "energy_above_hull_meV_per_atom": 0, "magnetic_order_without_4f_moments": "none"}, "notes_on_the_results": {"notes": ["The fit to HSE06's levels misses by more than our check allows. The interpolation misses further points by about 18 meV, which is more than our check allows. So the figures are only a guide, and aren't counted as this crystal's values.", "The bands are r²SCAN's, corrected by a fit to HSE06's own levels at 116 k-points. Near the edges the fit misses a point that is left out of it by about 33 meV, on average.", "The bands have an overlap of 1.36 eV, against an overlap of 1.20 eV in r²SCAN. A narrow gap or an overlap can change much with the method, and these results with it. The 4f electrons of Er are held in the core. That leaves out their moments, which would scatter the carriers, and their levels, which may lie in the gap and trap them.", "Within 0.3 eV of their top, the valence bands have maxima at the zone-boundary point k = (0, 0, 0.5) (one valley) and at a point near k = (0.38, 0.02, 0.28) (2 valleys, 0.02 eV lower). Here k is in the reciprocal axes of the conventional cell. Near the valence band's top the fit misses one of HSE06's own levels by 51 meV, so a valley there may be only the fit's, and the holes' masses and coefficients may be well off. Valleys with a barrier of under 15 meV between them count as one.", "These bands leave out spin–orbit coupling, which our DFT code can't give with the PAW files that we made to hold 4f in the core. It would change the coefficient wherever it splits or moves a band's edge. In VASP's r²SCAN, the bands have an overlap of 1.16 eV with it, and an overlap of 1.16 eV without.", "BoltzTraP2 interpolated the bands from 656 k-points that symmetry leaves distinct, and misses further points in and around the overlap by about 18 meV.", "If the real crystal has a gap, even HSE06 may leave it too narrow or closed, since the structure was relaxed without one, which can move the bonds that set it.", "The undoped crystal's own electrons and holes change the coefficient by 10 μV/K or more up to 10²¹ per cm³ at 300 K, up to 10²¹ at 600 K and up to 10²¹ at 900 K, and the second set's often at heavier doping and lower temperature too. Those values, of which some even have their sign reversed, hang on the overlap, and on giving electrons and holes the same relaxation time.", "The undoped values hang on the overlap, and the coefficient above all on the assumption that electrons and holes have the same relaxation time. At 300, 600 and 900 K the two sets disagree even in its sign, so the bands alone don't settle it.", "No doping that was calculated gives the coefficient the carriers' own sign, so they have no power factor.", "The remaining notes are on the crystal's structure and ground state.", "Learned potentials relaxed some other structures of this formula and put them higher, and DFT didn't calculate them, so one may still be lower."]}, "run_times": {"this_property": ["Our DFT code, r²SCAN single point with band energies, 4 runs (7 atoms, 540 k-points): from 15 s (bands at 21 k-points) to 22 s (bands at 121 k-points) on 4 vCPUs (AMD EPYC), summing to 69 s.", "Our DFT code, r²SCAN single point with band energies, 2 runs (7 atoms, 540 k-points): 9 s (bands at 272 k-points) and 10 s (bands at 301 k-points) on 16 vCPUs (AMD EPYC).", "Gaussian-process model of a hybrid's correction to the bands, 5 runs: 1 to 2 s each on 4 vCPUs, summing to 7 s.", "Our DFT code, HSE06 single point with band energies, 4 runs (7 atoms, 80 k-points, light settings): from 2.1 min (bands at 20 k-points) to 2.7 min (bands at 28 k-points) on 16 vCPUs (AMD EPYC), summing to 9.2 min.", "BoltzTraP2, band interpolation and Boltzmann transport (7 atoms, 7 bands, 656 irreducible k-points): 12 s on 4 vCPUs (Intel Xeon).", "BoltzTraP2, band interpolation and search for valleys (7 atoms, 7 bands, 656 irreducible k-points): 8 s on 4 vCPUs (Intel Xeon).", "Together these used 2.6 vCPU-hours."]}}